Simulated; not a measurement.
{"formula": "Y2AlSb", "space_group": "Amm2", "property": "plasma frequency and Fermi velocity", "method": {"name": "r²SCAN+rVV10", "program": "The DFT code and BoltzTraP2 26.3.1", "known_error": "In our tests on 28 metals, its plasma frequencies missed the measured ones by 13% in the median and were mostly too high, most of all in the magnets Fe and FeSn, at 1.7 and 2.6 times the measured."}, "notes": ["BoltzTraP2 interpolated the bands from 347 irreducible k-points. The sums over the Fermi surface are at 300 K, without spin–orbit coupling. The plasma frequency is Drude's, unscreened. All electrons are taken to have one mean free path λ, which isn't calculated. Correlations that make electrons heavier are left out."], "structure": {"cell": {"a": 4.132, "b": 4.422, "c": 11.187}, "sites": [["Y", "2a", 0, 0, 0], ["Y", "2b", 0.5, 0, 0.2805], ["Al", "2a", 0, 0, 0.7332], ["Sb", "2b", 0.5, 0, 0.5613]], "relaxed_in": "r²SCAN+rVV10", "starting_structure": "a calculated one from the Alexandria database"}, "values": {"plasma_frequency_eV": 3.56, "rms_fermi_velocity_1e5_m_per_s": 4.89, "resistivity_times_mean_free_path_1e-16_ohm_m2": 19.4, "lowest_plasma_frequency_eV": 2.05, "highest_plasma_frequency_eV": 5.17, "resistivity_times_mean_free_path_along_best_axis_1e-16_ohm_m2": 9.18, "resistivity_times_mean_free_path_along_worst_axis_1e-16_ohm_m2": 56.2}, "ground_state": {"method": "r²SCAN+rVV10", "program": "dft", "energy_above_hull_meV_per_atom": 95, "magnetic_order": "none"}, "notes_on_the_results": {"notes": ["The plasma frequency is 5.17 eV along a, 2.65 along c and 2.05 along b, with a root mean square of 3.56. On their own k-mesh, these sums have 0.52 states per eV and atom at the Fermi level.", "The resistivity times λ is 9.18 × 10⁻¹⁶ Ω m² along a, 35.9 along c and 56.2 along b, with a harmonic mean of 19.4."]}, "run_times": {"this_property": ["r²SCAN+rVV10 single point with band energies (4 atoms, 448 k-points, bands at 150 k-points): 15 s on 4 vCPUs (AMD EPYC).", "r²SCAN+rVV10 single point with band energies, 2 runs (4 atoms, 448 k-points): 8 s (bands at 347 k-points) and 10 s (bands at 320 k-points) on 16 vCPUs.", "BoltzTraP2, band interpolation and Boltzmann transport, 2 runs (4 atoms, 3 bands): 3 s (150 irreducible k-points) and 3 s (347 irreducible k-points) on 4 vCPUs (AMD EPYC).", "Together these used 6.2 vCPU-minutes."]}}